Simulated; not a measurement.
{"formula": "Na2CuMnF8", "space_group": "C2/m", "property": "refractive index and optical absorption", "method": {"name": "r²SCAN+U by independent particles, moved to HSE06's gap, without excitons, local fields, phonons or spin–orbit coupling", "program": "dft", "known_error": "We have no test on magnets, and in our tests on 54 other crystals with direct gaps over 1.2 eV, it missed the refractive index measured below the gap by 3% on average."}, "notes": ["The onsets share the error of HSE06's gap. In our tests on 44 magnetic insulators of 3d metals, HSE06 missed the measured gap, mostly an edge of absorption, by 0.7 eV on average, and was usually too wide.", "The remaining notes are on the crystal's structure and ground state.", "r²SCAN+U can choose the wrong magnetic order, or give one to a crystal that really has none."], "caution": "Some of these results are doubtful; see the notes after them.", "values": {"refractive_index_at_long_wavelengths": 1.51, "electronic_permittivity": 2.28, "refractive_index_at_589_nm": 1.53, "refractive_index_at_589_nm_by_polarisation": {"at 3° from a": 1.47, "along b": 1.53, "nearly perpendicular to the ab plane": 1.57}, "birefringence_at_long_wavelengths": 0.085, "birefringence_at_589_nm": 0.098, "abbe_number": 39, "onset_of_direct_absorption_at_1_per_μm_eV": 4.4, "onset_above_band_gap_eV": 0.1, "onset_of_direct_absorption_at_10_per_μm_eV": 4.46, "direct_absorption_at_589_nm_per_μm": 0, "efficiency_of_an_ideal_solar_cell_0.5_μm_thick_by_direct_absorption_percent": 0.0}, "structure": {"cell": {"a": 7.074, "b": 6.679, "c": 6.427, "beta": 90.79}, "sites": [["Na", "4i", 0.4953, 0, 0.2471], ["Cu", "2a", 0, 0, 0], ["Mn", "2c", 0, 0, 0.5], ["F", "4g", 0, 0.2709, 0], ["F", "4h", 0, 0.2692, 0.5], ["F", "4i", 0.1678, 0, 0.2855], ["F", "4i", 0.1801, 0, 0.7043]], "relaxed_in": "r²SCAN+U (U = 1.7 eV on Mn)", "starting_structure": "a calculated one from the Alexandria database"}, "ground_state": {"method": "r²SCAN+U", "program": "dft", "energy_above_hull_meV_per_atom": 35, "magnetic_order": "antiferromagnetic", "kind_of_order_is_decided_in_this_method": false}, "notes_on_the_results": {"notes": ["Every transition is moved up by 2.51 eV, which makes the least direct gap 4.34 eV, as in HSE06. The band gap in HSE06 is 4.30 eV, and without phonons nothing is absorbed between the two.", "The transition across r²SCAN+U's least direct gap is forbidden or nearly so: its Kane energy 2|p|²/m is under 0.01 eV. No transition at that point up to 3.0 eV higher has a mean Kane energy of 1 eV.", "Some polarisation reaches 1 per μm at 4.38 eV, and each has done so by 5.01 eV. But they don't all reach it at once until 5.18 eV.", "Up to 11 eV, the mean ε₂, smoothed by 0.1 eV, has 8 peaks, of which the lowest in energy and the most prominent are 0.56 at 4.5 eV, 3.1 at 8.2 eV, 2.9 at 9.2 eV and 2.4 at 10.9 eV.", "The shift exceeds the gap that it corrects, so the strength of the absorption near the edge is uncertain. Where that absorption is strong, the index is uncertain too, even at long wavelengths. In a magnet one shift for all transitions is crude, and those within an ion's own shell, which colour many such crystals, are missing.", "The remaining notes are on the crystal's structure and ground state.", "The crystal's relaxation began in space group P-1 with 12 atoms in the primitive cell, and ended within 0.03 Å of the higher symmetry of space group C2/m.", "The magnetic order is undecided, since the lowest states are too close to rank with confidence.", "The gap depends on the order: in r²SCAN+U and on the same k-points, another state, with a net moment of 2.0 μB per formula unit, has a gap that is 0.12 eV narrower.", "The crystal has moments on Cu, which has no U, and in our tests on such compounds the gap in r²SCAN+U was typically a third of HSE06's."]}, "run_times": {"this_property": ["HSE06 single point with band energies (24 atoms, 30 k-points, bands at 6 k-points, spin-polarised): 29 s on 16 vCPUs (AMD EPYC).", "r²SCAN+U single point with independent-particle optics (24 atoms, 128 k-points, 186 bands, k·p interpolation between the k-points, spin-polarised): 2.2 min on 16 vCPUs (Intel Xeon).", "r²SCAN+U single point with independent-particle optics (24 atoms, 128 k-points, 1 k-point for the optics, 44 empty bands, spin-polarised): 49 s on 16 vCPUs (Intel Xeon).", "Together these used 55 vCPU-minutes."]}}